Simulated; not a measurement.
{"formula": "V5Mn4Fe", "space_group": "P4/mmm", "property": "orbital make-up of the electronic states", "method": {"name": "r²SCAN, with Löwdin's projections of the states", "program": "our DFT code", "known_error": "In our tests on 61 crystals, our DFT code and VASP agreed within 0.05 eV on a centre and 1 point on a share nine times in ten, but another choice of orbitals often changes a share by 10 to 60% of itself, and typically moves a centre by 0.1 eV, or by 0.3 for an early metal's d and 0.7 for a metal's p."}, "notes": ["Our DFT code projects the states on free atoms' orbitals, made orthogonal by Löwdin's method, and our own script averages over energy, so counts and shares are approximate.", "A shell's centre is the mean energy of the middle 80% of its filled states, over all its element's atoms, and its marks are the means around their 10% and 90% points. Its count includes its share of the bonds, so a formally empty shell has one too.", "Energies are from the Fermi level, and states are counted down to −12 eV, or −17 for V 3d. A shell may have gaps between its marks, so its centre is a mean and needn't be a level. Weight in a distant band can pull a mark far out, and the centre too.", "Densities of states are of both spins, and are converged to about 5%, except beside narrow peaks and in dips. Those at the Fermi level are averaged over about 0.1 eV, so beside a steep edge they take in its tail.", "The rest of the states lies in shells that aren't named, such as most elements' outer s, or in no orbital, as between the atoms. Most metals' empty p shells aren't projected on, so their neighbours' counts and shares take in part of that weight.", "The remaining notes are on the crystal's structure and ground state.", "r²SCAN puts the magnetic metals Cr, Fe and Co too low in energy beside many of their compounds, so one that has been made can seem unstable, most of all where that element is among its competing phases.", "r²SCAN can give a metal moments that are too large, or that the real one lacks, and can choose the wrong order.", "r²SCAN's large moments on V made several metals' volumes over 5% too large in our tests."], "values": {"filled_shells": {"V 3d": {"electrons_per_atom": 3.9, "centre_eV": -2.0, "lower_mark_eV": -3.8, "upper_mark_eV": -0.6}, "Mn 3d": {"electrons_per_atom": 5.8, "centre_eV": -2.51, "lower_mark_eV": -3.8, "upper_mark_eV": -1.1}, "Fe 3d": {"electrons_per_atom": 6.7, "centre_eV": -3.16, "lower_mark_eV": -4.4, "upper_mark_eV": -1.4}}, "states_at_the_fermi_level_per_eV_per_atom": 0.6, "mean_states_per_eV_per_atom_in_ranges_from_the_fermi_level": {"−1.5 to 0 eV": 0.97, "−0.3 to 0 eV": 0.56, "0 to 0.3 eV": 0.44, "0 to 1.5 eV": 0.88}, "shares_at_the_fermi_level_percent": {"V 3d": 57, "Mn 3d": 20, "Fe 3d": 4, "the rest": 19}, "states_at_the_fermi_level_per_eV_per_atom_of_its_element": {"V 3d": 0.69, "Mn 3d": 0.31, "Fe 3d": 0.24}}, "structure": {"cell": {"a": 2.973, "c": 14.997}, "sites": [["V", "1a", 0, 0, 0], ["V", "2g", 0, 0, 0.2003], ["V", "2g", 0, 0, 0.4017], ["Mn", "2h", 0.5, 0.5, 0.0998], ["Mn", "2h", 0.5, 0.5, 0.2993], ["Fe", "1d", 0.5, 0.5, 0.5]], "relaxed_in": "r²SCAN", "starting_structure": "a calculated one from the Open Quantum Materials Database"}, "ground_state": {"method": "r²SCAN", "program": "our DFT code", "energy_above_hull_meV_per_atom": 6, "magnetic_order": "ferrimagnetic"}, "notes_on_the_results": {"notes": ["Within 1.5 eV of the Fermi level the density of states, per eV and atom and averaged over about 0.1 eV, is highest (1.68) at the upper end of that range. Within 1.5 eV of the Fermi level it is lowest (0.35) at +0.30 eV."]}, "run_times": {"this_property": ["Our DFT code, r²SCAN single point with density of states (10 atoms, 432 k-points, 2,420-point k-mesh for the density of states, spin-polarised): 28 s on 16 vCPUs (AMD EPYC)."]}}